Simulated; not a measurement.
{"formula": "CaGa2As2", "space_group": "R-3m", "property": "point defect", "of": {"defect": "Te on As's site"}, "method": {"name": "HSE06 supercell at one k-point, with the atoms held where r²SCAN left them after a search in PBEsol, and corrected for its size", "program": "VASP 6.6.1, with our DFT code for the band gap and the permittivities, and pydefect 0.10.1 for the correction", "known_error": "Twenty donors' levels were 0.13 eV from measured ones on average, but the eight deeper than 0.1 eV were 0.3 off and the worst 1.2."}, "notes": ["Only the nearest neighbours are listed, so longer bonds may be left out.", "A shallow level's depth isn't the hybrid's own, since the model takes its mass and permittivity from the study in r²SCAN."], "caution": "Some of these results are doubtful; see the notes after them.", "structure": {"cell": {"a": 3.987, "c": 24.966}, "sites": [["Ca", "3a", 0, 0, 0], ["Ga", "6c", 0, 0, 0.4513], ["As", "6c", 0, 0, 0.2564]], "relaxed_in": "r²SCAN", "starting_structure": "a calculated one from the Materials Project"}, "values": {"host_band_gap_eV": 0.4, "stable_charges": [1, 0], "transition_levels": [{"charges": "+1/0", "above_valence_band_eV": 0.39, "below_conduction_band_eV": 0.01, "kind": "shallow donor"}]}, "ground_state": {"method": "r²SCAN", "program": "our DFT code", "energy_above_hull_meV_per_atom": 0, "magnetic_order": "none"}, "notes_on_the_results": {"notes": ["Charges from +1 to −1 were calculated, in a supercell of 50 atoms whose images lie 10.3 Å apart. There, at one mean-value k-point, away from Γ, VASP relaxed twelve defect structures with PBEsol, and then, with r²SCAN, the best at each charge that the defect held. A relaxation stops, often at its first step in the second functional, once it is predicted to gain under 4 meV more in the first or 8 meV in the second, and that gain is counted. One that runs out of steps may have up to 50 meV left. The size correction (after Kumagai and Oba) uses a static permittivity of 16.5 to 19.5 by axis, from our DFT code's perturbation theory with r²SCAN. That functional gives this crystal a direct gap of only 0.23 eV, so the permittivity is a rough one, from a coarse k-mesh that avoids the points of high symmetry.", "VASP then ran HSE06 on three of the defect's structures and on the perfect cell, with the atoms held. Those are the states that were stable in r²SCAN or might become so, and the hybrid hasn't tested any other charge. The valence-band top is the perfect cell's highest level, moved by r²SCAN's step from its k-point to the true top, and the gap of 0.4 eV is HSE06's by our DFT code.", "As the Fermi level rises through the gap, the defect's charge goes from +1 to 0. (+1/0) is shallow: no deeper state of its electron was found, and a hydrogen-like model with a calculated band mass of 0.23 free-electron masses binds it by roughly 0.01 eV. No negative state was found to be stable in the gap (though the crossing (+1/−1) lies only 0.20 eV inside the conduction band).", "Counting from the valence-band top, the study from r²SCAN's energies, in the same gap, has (+1/0) shallow, about 0.01 eV from the conduction-band bottom by a hydrogen-like model.", "At a charge of +1, it has 3 Ga at 2.75 Å and 3 Ca at 3.18 Å, where As had 3 Ga at 2.52 Å and 3 Ca at 3.00 Å.", "In HSE06 some of the charge is in a band at a charge of 0, so that state is left out.", "These further numbers aren't settled. A state at a charge of 0 isn't counted, since some of the charge is in a band. If it is counted, then by HSE06's own states, at +1, 0 and −1, (+1/0) lies 0.33 eV inside the conduction band. The energy of so spread an electron depends on the cell. At its one k-point, the perfect crystal's lowest empty level lies 0.62 eV above the conduction-band bottom, and the electron gains up to 0.11 eV by exchange with itself.", "Another form of this crystal is 2 meV per atom lower, so this one may be unstable to a distortion that this supercell can't hold.", "The remaining notes are on the crystal's structure and ground state.", "In r²SCAN, a gap as narrow as this crystal's is often half the real one, or less."]}, "run_times": {"this_property": ["Our DFT code, r²SCAN single point (5 atoms, 100 k-points): 5 s on 4 vCPUs (Intel Xeon 6975P-C).", "Our DFT code, HSE06 single point with band energies, 2 runs (5 atoms, 196 k-points, bands at 3 k-points): 32 to 47 s each on 16 vCPUs (AMD EPYC).", "Our DFT code, r²SCAN single point with band energies (5 atoms, 200 k-points, bands at 4 k-points): 8 s on 4 vCPUs (AMD EPYC 9R45).", "Our DFT code, r²SCAN DFPT permittivity and Born charges with their ground state (5 atoms, 100 k-points): 3.2 min on 4 vCPUs (Intel Xeon 6975P-C).", "Our DFT code, r²SCAN DFPT Γ-point phonons with their ground state (5 atoms, 100 k-points): 12 min on 4 vCPUs (AMD EPYC 7R32).", "pydefect, finite-size charge corrections, 13 runs: 2 to 3 s each on 4 vCPUs, summing to 37 s.", "Its runs, timed or not, include those on the perfect crystal, and the semilocal search for the defect's structures."]}}